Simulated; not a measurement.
{"formula": "Zr5Ge3", "space_group": "P6_3/mcm", "property": "cell", "units": {"volume": "Å³ per atom", "a": "Å", "c": "Å"}, "notes": ["A calculated cell leaves out zero-point and thermal expansion, unless its method names them.", "The starting structure is a calculated one from the Materials Project, with 16 atoms in the primitive cell.", "Each ground state has the lowest of a few collinear magnetic orders, which needn't be the real crystal's.", "A method without structure_from relaxed the crystal itself. Its time sums all of its runs on this crystal, with any search of magnetic orders. A method with structure_from starts from that ground state, whose runs its time leaves out, and so does one with relaxed_again_from, which then relaxes the crystal by its own method. Runs on elements and free atoms, which many crystals share, are mostly left out too. Machines differ, so like runs' times can differ severalfold. K-points are counted before symmetry."], "calculated": {"learned potentials": [{"method": "MACE-MPA-0 (a learned potential that was trained on PBE), at its own relaxed structure and not DFT's", "program": "UPET 0.3.1; MACE 0.3.16; ASE 3.30", "calculation": "a look by learned potentials", "values": {"volume": 19.79}, "vCPU_hours": 0.32, "longest_run": "The learned potentials MACE-MPA-0, PET-MAD, PET-OMat and PET-OMATPES, relaxation in each (33 atoms): 37 s on 4 vCPUs (AMD EPYC)", "time_is_shared_with": ["PET-MAD", "PET-OMATPES", "PET-OMat"]}, {"method": "PET-MAD (a learned potential that was trained on r²SCAN), at its own relaxed structure and not DFT's", "program": "UPET 0.3.1; MACE 0.3.16; ASE 3.30", "calculation": "a look by learned potentials", "values": {"volume": 19.92}, "vCPU_hours": 0.32, "longest_run": "The learned potentials MACE-MPA-0, PET-MAD, PET-OMat and PET-OMATPES, relaxation in each (33 atoms): 37 s on 4 vCPUs (AMD EPYC)", "time_is_shared_with": ["PET-OMATPES", "PET-OMat", "MACE-MPA-0"]}, {"method": "PET-OMat (a learned potential that was trained on PBE), at its own relaxed structure and not DFT's", "program": "UPET 0.3.1; MACE 0.3.16; ASE 3.30", "calculation": "a look by learned potentials", "values": {"volume": 19.97}, "vCPU_hours": 0.32, "longest_run": "The learned potentials MACE-MPA-0, PET-MAD, PET-OMat and PET-OMATPES, relaxation in each (33 atoms): 37 s on 4 vCPUs (AMD EPYC)", "time_is_shared_with": ["PET-MAD", "PET-OMATPES", "MACE-MPA-0"]}, {"method": "PET-OMATPES (a learned potential that was trained on r²SCAN), at its own relaxed structure and not DFT's", "program": "UPET 0.3.1; MACE 0.3.16; ASE 3.30", "calculation": "a look by learned potentials", "values": {"volume": 19.81}, "vCPU_hours": 0.32, "longest_run": "The learned potentials MACE-MPA-0, PET-MAD, PET-OMat and PET-OMATPES, relaxation in each (33 atoms): 37 s on 4 vCPUs (AMD EPYC)", "time_is_shared_with": ["PET-MAD", "PET-OMat", "MACE-MPA-0"]}], "the local density approximation": [{"method": "LDA", "program": "our DFT code", "values": {"volume": 18.86, "a": 7.955, "c": 5.506}, "magnetic_order": "none", "vCPU_hours": 0.18, "longest_run": "Our DFT code, LDA relaxation (16 atoms, 175 k-points, 5 steps): 18 s on 16 vCPUs (Intel Xeon)"}], "GGAs": [{"method": "BLYP", "program": "our DFT code", "values": {"volume": 20.8, "a": 8.199, "c": 5.716}, "magnetic_order": "none", "vCPU_hours": 0.58, "longest_run": "Our DFT code, BLYP single point (32 atoms, 108 k-points, spin-polarised, light settings): 46 s on 16 vCPUs (Intel Xeon)"}, {"method": "PBE", "program": "VASP 6.6.1", "values": {"volume": 19.99, "a": 8.101, "c": 5.627}, "magnetic_order": "none"}, {"method": "PBE", "program": "our DFT code", "values": {"volume": 19.97, "a": 8.099, "c": 5.625}, "magnetic_order": "none", "vCPU_hours": 0.28, "longest_run": "Our DFT code, PBE single point with band energies (16 atoms, 175 k-points, bands at 78 k-points): 29 s on 16 vCPUs (Intel Xeon)"}, {"method": "PBEsol", "program": "our DFT code", "values": {"volume": 19.3, "a": 8.013, "c": 5.553}, "magnetic_order": "none", "vCPU_hours": 0.13, "longest_run": "Our DFT code, PBEsol single point (16 atoms, 175 k-points, spin-polarised, light settings): 16 s on 4 vCPUs (AMD EPYC)"}, {"method": "PBEsol", "program": "VASP 6.6.1", "values": {"volume": 19.31, "a": 8.016, "c": 5.553}, "magnetic_order": "none"}, {"method": "revPBE", "program": "our DFT code", "values": {"volume": 20.25, "a": 8.132, "c": 5.658}, "magnetic_order": "none", "vCPU_hours": 0.25, "longest_run": "Our DFT code, revPBE single point (16 atoms, 324 k-points): 22 s on 4 vCPUs (AMD EPYC)"}, {"method": "RPBE", "program": "our DFT code", "values": {"volume": 20.36, "a": 8.146, "c": 5.67}, "magnetic_order": "none", "vCPU_hours": 0.23, "longest_run": "Our DFT code, RPBE single point (16 atoms, 324 k-points): 22 s on 4 vCPUs (AMD EPYC)"}], "GGAs with dispersion forces": [{"method": "BEEF-vdW", "program": "VASP 6.6.1", "values": {"volume": 20.02, "a": 8.106, "c": 5.628}, "magnetic_order": "none"}, {"method": "optB86b-vdW", "program": "VASP 6.6.1", "values": {"volume": 19.6, "a": 8.053, "c": 5.583}, "magnetic_order": "none"}, {"method": "optB88-vdW", "program": "VASP 6.6.1", "values": {"volume": 19.89, "a": 8.09, "c": 5.614}, "magnetic_order": "none"}, {"method": "PBE+D3", "program": "our DFT code", "values": {"volume": 19.3, "a": 8.015, "c": 5.55}, "magnetic_order": "none", "vCPU_hours": 0.13, "longest_run": "Our DFT code, PBE+D3 single point (16 atoms, 324 k-points): 17 s on 4 vCPUs (AMD EPYC)"}, {"method": "rev-vdW-DF2", "program": "VASP 6.6.1", "values": {"volume": 19.65, "a": 8.06, "c": 5.589}, "magnetic_order": "none"}, {"method": "revPBE+D3", "program": "our DFT code", "values": {"volume": 19.01, "a": 7.979, "c": 5.516}, "magnetic_order": "none", "vCPU_hours": 0.14, "longest_run": "Our DFT code, revPBE+D3 single point (16 atoms, 441 k-points): 14 s on 4 vCPUs (AMD EPYC)"}, {"method": "rVV10", "program": "VASP 6.6.1", "values": {"volume": 20.31, "a": 8.142, "c": 5.659}, "magnetic_order": "none"}, {"method": "vdW-DF-cx", "program": "VASP 6.6.1", "values": {"volume": 19.38, "a": 8.025, "c": 5.56}, "magnetic_order": "none"}, {"method": "vdW-DF2", "program": "VASP 6.6.1", "values": {"volume": 21.2, "a": 8.255, "c": 5.75}, "magnetic_order": "none"}, {"method": "vdW-DF3-opt2", "program": "VASP 6.6.1", "values": {"volume": 19.59, "a": 8.052, "c": 5.582}, "magnetic_order": "none"}], "meta-GGAs": [{"method": "LAK", "program": "VASP 6.6.1", "values": {"volume": 20.56, "a": 8.168, "c": 5.694}, "magnetic_order": "ferromagnetic, undecided"}, {"method": "MS2", "program": "VASP 6.6.1", "values": {"volume": 19.51, "a": 8.037, "c": 5.582}, "magnetic_order": "none"}, {"method": "OFR2", "program": "VASP 6.6.1", "values": {"volume": 19.56, "a": 8.042, "c": 5.587}, "magnetic_order": "none"}, {"method": "revTPSS", "program": "VASP 6.6.1", "values": {"volume": 19.44, "a": 8.031, "c": 5.57}, "magnetic_order": "none"}, {"method": "r²SCAN", "program": "our DFT code", "values": {"volume": 19.86, "a": 8.081, "c": 5.617}, "magnetic_order": "none", "vCPU_hours": 0.29, "longest_run": "Our DFT code, r²SCAN single point (16 atoms, 324 k-points): 68 s on 4 vCPUs (AMD EPYC 7R43)"}, {"method": "r²SCAN", "program": "VASP 6.6.1", "values": {"volume": 19.87, "a": 8.086, "c": 5.614}, "magnetic_order": "none"}, {"method": "r²SCAN", "program": "ABINIT 10.8.3", "values": {"volume": 19.87, "a": 8.086, "c": 5.614}, "magnetic_order": "none"}, {"method": "r²SCAN+D3", "program": "our DFT code", "values": {"volume": 19.55, "a": 8.043, "c": 5.584}, "magnetic_order": "none", "vCPU_hours": 0.23, "longest_run": "Our DFT code, r²SCAN+D3 single point (16 atoms, 175 k-points, spin-polarised, light settings): 23 s on 4 vCPUs (AMD EPYC)"}, {"method": "r²SCAN+D4", "program": "our DFT code", "values": {"volume": 19.75, "a": 8.068, "c": 5.606}, "magnetic_order": "none", "vCPU_hours": 0.2, "longest_run": "Our DFT code, r²SCAN+D4 single point (16 atoms, 175 k-points, spin-polarised, light settings): 20 s on 4 vCPUs (AMD EPYC)"}, {"method": "r²SCAN+rVV10", "program": "our DFT code", "values": {"volume": 19.7, "a": 8.064, "c": 5.595}, "magnetic_order": "none", "vCPU_hours": 0.25, "longest_run": "Our DFT code, r²SCAN+rVV10 single point (16 atoms, 175 k-points, spin-polarised, light settings): 20 s on 16 vCPUs (Intel Xeon)"}, {"method": "r²SCAN-L", "program": "VASP 6.6.1", "values": {"volume": 19.88, "a": 8.085, "c": 5.619}, "magnetic_order": "none"}, {"method": "SCAN", "program": "VASP 6.6.1", "values": {"volume": 19.71, "a": 8.065, "c": 5.599}, "magnetic_order": "none"}], "hybrid functionals": [{"method": "B3LYP", "program": "our DFT code", "values": {"volume": 20.28, "a": 8.146, "c": 5.646}, "magnetic_order": "none", "vCPU_hours": 1.6, "longest_run": "Our DFT code, B3LYP relaxation (16 atoms, 45 k-points, 5 steps): 4.8 min on 16 vCPUs (AMD EPYC)"}, {"method": "HSE06", "program": "our DFT code", "values": {"volume": 19.65, "a": 8.064, "c": 5.582}, "magnetic_order": "none", "vCPU_hours": 1.5, "longest_run": "Our DFT code, HSE06 relaxation (16 atoms, 45 k-points, 5 steps): 4.4 min on 16 vCPUs (AMD EPYC)"}, {"method": "HSE06", "program": "VASP 6.6.1", "values": {"volume": 19.71, "a": 8.042, "c": 5.63}, "magnetic_order": "none"}, {"method": "HSE06+D3", "program": "our DFT code", "values": {"volume": 18.75, "a": 7.952, "c": 5.48}, "magnetic_order": "none", "vCPU_hours": 2.2, "longest_run": "Our DFT code, HSE06+D3 relaxation (16 atoms, 45 k-points, 5 steps): 7.2 min on 16 vCPUs (AMD EPYC)"}, {"method": "HSEsol", "program": "our DFT code", "values": {"volume": 19.22, "a": 8.009, "c": 5.535}, "magnetic_order": "none", "vCPU_hours": 1.8, "longest_run": "Our DFT code, HSEsol relaxation (16 atoms, 45 k-points, 5 steps): 5.7 min on 16 vCPUs (AMD EPYC)"}, {"method": "PBE0", "program": "our DFT code", "values": {"volume": 19.63, "a": 8.064, "c": 5.575}, "magnetic_order": "none", "vCPU_hours": 1.8, "longest_run": "Our DFT code, PBE0 relaxation (16 atoms, 45 k-points, 5 steps): 5.6 min on 16 vCPUs (AMD EPYC)"}, {"method": "r²SCAN0", "program": "our DFT code", "values": {"volume": 19.61, "a": 8.062, "c": 5.575}, "magnetic_order": "none", "vCPU_hours": 2.2, "longest_run": "Our DFT code, r²SCAN0 relaxation (16 atoms, 45 k-points, 5 steps): 7.1 min on 16 vCPUs (Intel Xeon)"}, {"method": "r²SCANh", "program": "our DFT code", "values": {"volume": 19.75, "a": 8.079, "c": 5.59}, "magnetic_order": "none", "vCPU_hours": 1.0, "longest_run": "Our DFT code, r²SCANh relaxation (16 atoms, 45 k-points, 4 steps): 2.8 min on 16 vCPUs (AMD EPYC)"}]}, "without_a_value": [{"methods": ["AM05 in VASP"], "why": "It gave no result. The electrons did not reach self-consistency."}]}